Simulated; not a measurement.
{"formula": "CePt2Si2", "space_group": "P4/nmm", "property": "magnetic moments under pressure", "method": {"name": "r²SCAN, from cells of slightly less and more volume with the shape and atoms relaxed, at 0 K", "program": "dft", "known_error": "In our tests of r²SCAN on three strongly magnetic metals, the net moment's fall with pressure was within 12% of the measured one in two of them, but three times too small in YFe₂, and in 29 crystals whose d ln m/d ln V was 1 or more, another meta-GGA found no magnetic order in half, and typically differed by a factor of two in the rest."}, "notes": ["The values leave out spin–orbit coupling.", "The remaining notes are on the crystal's structure and ground state.", "r²SCAN leaves the 4f electron of trivalent Ce at the Fermi level, which can make an insulator a metal. A partly filled 4f shell has several states in r²SCAN, and a calculation can end in one that is up to 0.1 eV per atom above the lowest.", "r²SCAN can give a metal moments that are too large, or that the real one lacks, and can choose the wrong order."], "caution": "Some of these results are doubtful; see the notes after them.", "structure": {"origin_choice": 2, "cell": {"a": 4.271, "c": 9.774}, "sites": [["Ce", "2c", 0.25, 0.25, 0.2561], ["Pt", "2a", 0.75, 0.25, 0], ["Pt", "2c", 0.25, 0.25, 0.6208], ["Si", "2b", 0.75, 0.25, 0.5], ["Si", "2c", 0.25, 0.25, 0.8695]], "relaxed_in": "r²SCAN", "starting_structure": "a calculated one from the Materials Project"}, "values": {"log_moment_slope_with_log_volume": 1.26, "hydrostatic_bulk_modulus_GPa": 151}, "ground_state": {"method": "r²SCAN", "program": "dft", "energy_above_hull_meV_per_atom": 0, "magnetic_order": "antiferromagnetic"}, "notes_on_the_results": {"notes": ["With 2% less and more volume (steps of 0.02 in ln V), and the shape and atoms relaxed, in the same magnetic order, the pressure changes by +3.16 and −2.88 GPa, which is a bulk modulus of 151 GPa. Each 1% of volume changes a by 0.37% and c by 0.26%.", "The integral of the spin density's size, which is 0.20 μB per atom, changes by −2.69% when squeezed and by +2.34% when stretched, so d ln m/d ln V is 1.26.", "Its elastic constants didn't settle whether the structure is mechanically stable, and these results are for it with its symmetry kept."]}, "run_times": {"this_property": ["r²SCAN relaxation in a fixed cell, 6 runs (20 atoms, 256 k-points, spin-polarised): from 4.5 min (4 steps) to 7.5 min (3 steps) on 16 vCPUs (AMD EPYC), summing to 36 min."]}}